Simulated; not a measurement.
{"formula": "KYMo2O8", "space_group": "Pbcn", "property": "effective masses", "method": {"name": "r²SCAN without spin–orbit coupling or phonons, as the bare bands' conductivity masses, averaged over each edge's carriers at 300 K", "program": "The DFT code and BoltzTraP2 26.3.1"}, "notes": ["A carrier's mass is the harmonic mean over directions.", "The distance to the next band is the least at one k-point, among the states within 0.1 eV of the edge.", "Values are capped at 50 mₑ. A heavier mass is only rough, and the interpolation's noise can make it far too light.", "The remaining notes are on the crystal's structure and ground state.", "In a wide-gap oxide of Ti, V, Nb, Ta, Mo or W, the gap in r²SCAN is typically 0 to 15% below the measured edge of absorption, by our tests."], "caution": "Some of these results are doubtful; see the notes after them.", "values": {"electron_mass_mₑ": 3.9, "electron_masses_by_direction_mₑ": {"along c": 2.6, "along a": 3.2, "along b": 16}, "electron_density_of_states_mass_mₑ": 3.8, "effective_density_of_conduction_states_at_300_K_per_cm3": 1.9e+20, "conduction_bottom_at": "Γ", "distance_to_the_next_conduction_band_eV": 0.0, "hole_mass_mₑ": 3.8, "hole_masses_by_direction_mₑ": {"along c": 2.4, "along a": 2.8, "along b": "over 50"}, "hole_density_of_states_mass_mₑ": 6.5, "effective_density_of_valence_states_at_300_K_per_cm3": 4.1e+20, "valence_top_at": "Γ", "distance_to_the_next_valence_band_eV": 0.0}, "structure": {"cell": {"a": 5.073, "b": 18.434, "c": 7.953}, "sites": [["K", "4c", 0, 0.2267, 0.25], ["Y", "4c", 0, 0.9953, 0.25], ["Mo", "8d", 0.0209, 0.3989, 0.5118], ["O", "8d", 0.1066, 0.3124, 0.9816], ["O", "8d", 0.2311, 0.4017, 0.3348], ["O", "8d", 0.2408, 0.4069, 0.6865], ["O", "8d", 0.2502, 0.0349, 0.5033]], "relaxed_in": "r²SCAN", "starting_structure": "a calculated one from the Materials Project"}, "ground_state": {"method": "r²SCAN", "program": "dft", "energy_above_hull_meV_per_atom": 0, "magnetic_order": "none"}, "notes_on_the_results": {"notes": ["Holes, whose edge lies at Γ: 2.36 mₑ along c, 2.79 along a and 480 along b, with a harmonic mean of 3.83. Their density-of-states mass, with all bands and valleys, is 6.46 mₑ. At the edge's own wavevector, the next band lies 0.01 eV lower. Among the states within 0.1 eV of the edge, that vertical distance falls to zero."], "on_the_method": {"known_error": "We have no test on bands as narrow as its electrons' and holes', whose masses depend strongly on the functional, and whose real carriers often hop as small polarons."}}, "run_times": {"this_property": ["r²SCAN single point with band energies, 5 runs (48 atoms, 12 k-points): from 10 s (bands at 24 k-points) to 2.2 min (bands at 320 k-points) on 16 vCPUs (AMD EPYC), summing to 6.0 min.", "BoltzTraP2, band interpolation and Boltzmann transport (48 atoms, 26 bands, 280 irreducible k-points): 6 s on 4 vCPUs (AMD EPYC).", "Together these used 97 vCPU-minutes."]}}